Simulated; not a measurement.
{"formula": "La3AcZr4O14", "space_group": "R-3m", "property": "refractive index and optical absorption", "method": {"name": "r²SCAN by independent particles, moved to HSE06's gap, without excitons, local fields, phonons or spin–orbit coupling", "program": "dft", "known_error": "In our tests on 54 crystals with direct gaps over 1.2 eV, it missed the refractive index measured below the gap by 3% on average, while Abbe numbers were about a quarter too high, and absorption near the edge was often only half the measured."}, "notes": ["r²SCAN misplaces the f levels of La, so the transitions from or to them are unreliable.", "The remaining notes are on the crystal's structure and ground state.", "The gap in r²SCAN is typically 20 to 30% too narrow, by our tests."], "structure": {"cell": {"a": 7.681, "c": 18.821}, "sites": [["La", "9d", 0.5, 0, 0.5], ["Ac", "3a", 0, 0, 0], ["Zr", "3b", 0, 0, 0.5], ["Zr", "9e", 0.5, 0, 0], ["O", "6c", 0, 0, 0.1288], ["O", "18h", 0.137, 0.863, 0.4435], ["O", "18h", 0.1364, 0.8636, 0.694]], "relaxed_in": "r²SCAN", "starting_structure": "a guess, made by putting other elements into another crystal's structure, and relaxing or resizing it with learned potentials"}, "values": {"refractive_index_at_long_wavelengths": 2.03, "electronic_permittivity": 4.11, "refractive_index_at_589_nm": 2.06, "refractive_index_at_589_nm_by_polarisation": {"across c": 2.07, "along c": 2.06}, "birefringence_at_long_wavelengths": 0.005, "birefringence_at_589_nm": 0.006, "abbe_number": 40, "onset_of_direct_absorption_at_1_per_μm_eV": 5.89, "onset_above_band_gap_eV": 0.24, "onset_of_direct_absorption_at_10_per_μm_eV": 6.39, "direct_absorption_at_589_nm_per_μm": 0, "efficiency_of_an_ideal_solar_cell_0.5_μm_thick_by_direct_absorption_percent": 0.0}, "ground_state": {"method": "r²SCAN", "program": "dft", "energy_above_hull_meV_per_atom": 0, "magnetic_order": "none"}, "notes_on_the_results": {"notes": ["Every transition is moved up by 1.04 eV, which makes the least direct gap 5.65 eV, as in HSE06. That is also its band gap.", "The transition across r²SCAN's least direct gap, at Γ, is weak: its Kane energy 2|p|²/m is 0.16 eV, as a mean over polarisations (0.17 across c and 0.14 along c). That is summed over the 3 transitions within about 0.03 eV of the lowest. The first transition at that point whose mean Kane energy is 1 eV or more lies 0.73 eV higher.", "The polarisations' onsets lie close together: their spread, from where one reaches 1 per μm to where all do, is 0.02 eV.", "Up to 13 eV, the mean ε₂, smoothed by 0.1 eV, has peaks of 7.3 at 7.2 eV, 6.0 at 9.9 eV and 4.9 at 11.3 eV.", "The onsets share the error of HSE06's gap. In our tests on crystals other than halides to which it gave 4 to 6 eV, HSE06 missed 14 measured band gaps by 0.4 eV on average, nearly always too narrow, and 28 edges of absorption by as much, either way."]}, "run_times": {"this_property": ["HSE06 single point with band energies (22 atoms, 16 k-points, bands at 2 k-points): 22 s on 32 vCPUs (Intel Xeon).", "r²SCAN single point with independent-particle optics, 2 runs (22 atoms, 4×4×4 k-mesh): 48 s (1 k-point for the optics, 111 empty bands) and 39 min (136 empty bands, k·p interpolation between the k-points) on 4 vCPUs (Intel Xeon).", "Together these used 2.9 vCPU-hours."]}}